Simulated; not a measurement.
{"formula": "C14H8Cu2N6O", "space_group": "C2/c", "property": "point defect", "of": {"defect": "Cl on O's site"}, "method": {"name": "DD-RSH-CAM supercell at one k-point, with the atoms held where r²SCAN+rVV10 left them after a search in PBEsol, and corrected for its size", "program": "VASP 6.6.1, with our DFT code for the band gap and the permittivities, and pydefect 0.10.1 for the correction", "known_error": "Seventeen donors' levels were 0.19 eV from measured ones on average, but the six deeper than 0.1 eV were 0.4 off and the worst 1.7."}, "notes": ["Charges from +1 to −1 were calculated, in a supercell of 124 atoms whose images lie 9.6 Å apart. There, at one mean-value k-point, away from Γ, VASP relaxed nine defect structures with PBEsol, and then, with r²SCAN+rVV10, the best at each charge that the defect held. A relaxation stops, often at its first step in the second functional, once it is predicted to gain under 4 meV more in the first or 8 meV in the second, and that gain is counted. One that runs out of steps may have up to 50 meV left. The size correction (after Kumagai and Oba) uses a static permittivity of 3.7 to 4.9 by axis.", "Only the nearest neighbours are listed, so longer bonds may be left out.", "The remaining notes are on the crystal's structure and ground state.", "r²SCAN+rVV10 puts Cu's and Ag's filled d levels too high, so such a compound's gap is typically 0.6 to 1.1 eV too narrow, and can close."], "caution": "Some of these results are doubtful; see the notes after them.", "values": {"host_band_gap_eV": 3.68, "stable_charges": [0], "further_charges_may_be_stable": true, "transition_levels": []}, "structure": {"cell": {"a": 9.617, "b": 15.542, "c": 9.269, "beta": 108.59}, "sites": [["Cu", "8f", 0.2116, 0.0508, 0.1653], ["C", "8f", 0.0065, 0.2029, 0.4224], ["C", "8f", 0.0482, 0.289, 0.4387], ["C", "8f", 0.0583, 0.3527, 0.1047], ["C", "8f", 0.1155, 0.2908, 0.7831], ["C", "8f", 0.2055, 0.004, 0.4858], ["C", "8f", 0.2043, 0.3282, 0.1619], ["C", "8f", 0.2361, 0.2408, 0.1701], ["O", "4e", 0, 0.7636, 0.25], ["N", "8f", 0.0754, 0.3713, 0.7713], ["N", "8f", 0.1337, 0.1781, 0.1306], ["N", "8f", 0.2067, 0.026, 0.3654], ["H", "8f", 0.0287, 0.4203, 0.0939], ["H", "8f", 0.0862, 0.1511, 0.4526], ["H", "8f", 0.163, 0.3066, 0.4843], ["H", "8f", 0.209, 0.1244, 0.8036]], "relaxed_in": "r²SCAN+rVV10", "starting_structure": "a measured one from the Crystallography Open Database"}, "ground_state": {"method": "r²SCAN+rVV10", "program": "our DFT code", "energy_above_hull_meV_per_atom": 292, "magnetic_order": "none"}, "notes_on_the_results": {"notes": ["VASP then ran DD-RSH-CAM on three of the defect's structures and on the perfect cell, with the atoms held. Those are the states that were stable in r²SCAN or might become so, and the hybrid hasn't tested any other charge. The valence-band top is the perfect cell's highest level, moved by r²SCAN's step from its k-point to the true top, and the gap of 3.7 eV is DD-RSH-CAM's by our DFT code. DD-RSH-CAM's share of exact exchange falls from 100% at short range to 26% at long range, which is the inverse of the crystal's electronic permittivity, and is half way between at 0.4 Å. In our tests DD-RSH-CAM gives Cu₂O its measured gap, but makes those of CuCl, CuBr and CuI 0.5 to 0.8 eV too wide.", "A charge of +1 or −1 isn't counted, since its last carriers may belong to the host, and stay near the defect only in so small a cell. But it may be a real state of the defect.", "As the Fermi level rises through the gap, the defect's charge seems to go from +1 to 0, then −1. (+1/0) isn't settled, and came out 1.46 eV above the valence-band top and 2.22 eV below the conduction-band bottom. (0/−1) isn't settled, and came out 3.40 eV above the valence-band top and 0.28 eV below the conduction-band bottom.", "Counting from the valence-band top, the study from r²SCAN+rVV10's energies, in HSE06's gap of 1.8 eV, has no level in the gap.", "At a charge of +1, it has 2 C at 1.83 Å, where O had 2 C at 1.35 Å, and lies 0.7 Å off the site. At a charge of 0, with one unpaired electron and 69% of the atoms' spin on six C and two N, it has 2 C at 1.85 Å, where O had 2 C at 1.35 Å, and lies 0.7 Å off the site. At a charge of −1, it has 2 C at 1.85 Å, where O had 2 C at 1.35 Å, and lies 0.7 Å off the site.", "At a charge of +1, DD-RSH-CAM leaves a force of 1.6 eV/Å, net of any in the perfect cell, on an atom, so that state might gain up to some tenths of an eV by relaxing.", "The remaining notes are on the crystal's structure and ground state.", "Its volume ends 5% smaller than in the measured structure from which it began. The calculation leaves out thermal and zero-point expansion."]}, "run_times": {"this_property": ["Our DFT code, r²SCAN DFPT permittivity and Born charges with their ground state (62 atoms, 32 k-points, further k-points of its own for the field's response): 92 s on 16 vCPUs (Intel Xeon).", "Our DFT code, RPA@r²SCAN dielectric matrix at one q-point with its ground state (62 atoms, 1 k-point, 2,739 empty bands, 100 eV screening cutoff): 2.2 min on 16 vCPUs (Intel Xeon).", "Our DFT code, DD-RSH-CAM single point (62 atoms, 3×3×3 k-mesh): 3.5 min on 32 vCPUs (AMD EPYC).", "Our DFT code, DD-RSH-CAM's screened stand-in single point with band energies (62 atoms, 3×3×3 k-mesh, bands at 4 k-points): 10 min on 32 vCPUs (Intel Xeon).", "Our DFT code, r²SCAN single point, 2 runs (62 atoms): 11 s (18 k-points) and 20 s (4×4×4 k-mesh) on 16 vCPUs (AMD EPYC).", "Our DFT code, r²SCAN single point with band energies, 4 runs (62 atoms): from 13 s (30 k-points, bands at 4 k-points) to 33 s (32 k-points, bands at 78 k-points) on 16 vCPUs (AMD EPYC), summing to 87 s.", "Our DFT code, HSE06 single point with band energies (62 atoms, 3×3×3 k-mesh, bands at 4 k-points): 6.1 min on 32 vCPUs (Intel Xeon).", "Our DFT code, r²SCAN DFPT Γ-point phonons, permittivity and Born charges with their ground state (62 atoms, 32 k-points, further k-points of its own for the field's response): 7.9 min on 16 vCPUs (Intel Xeon).", "pydefect, finite-size charge corrections, 11 runs: 2 to 4 s each on 4 vCPUs, summing to 33 s.", "Its runs, timed or not, include those on the perfect crystal, and the semilocal search for the defect's structures."]}}